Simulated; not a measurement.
{"formula": "TiNi", "space_group": "Pnma", "property": "electric field gradients and quadrupole couplings", "method": {"name": "r²SCAN", "program": "our DFT code", "known_error": "In our tests on 74 crystals, 83 quadrupole couplings of various elements lay typically 10% from the measured ones, and within 25% four times in five, though small ones can be far off."}, "notes": ["The gradients are for atoms at rest. Vzz is the tensor's principal value of largest size. A coupling is the size of eQVzz/h, for the isotope's tabulated quadrupole moment Q (Stone, IAEA, INDC(NDS)-0833, 2021).", "The gradient at Ni is less sure than the known error says. In our repeats of gradients over 0.3 × 10²¹ V/m² that passed our other checks, our DFT code's and VASP's sizes differed by over a quarter at 17 of 48 sites of Ni and 12 of 44 of Ir, against 4% of all others."], "caution": "Some of these results are doubtful; see the notes after them.", "structure": {"cell": {"a": 5.159, "b": 4.065, "c": 5.096}, "sites": [["Ti", "4c", 0.1595, 0.25, 0.1293], ["Ni", "4c", 0.0607, 0.25, 0.6398]], "relaxed_in": "r²SCAN", "starting_structure": "a calculated one from the Open Quantum Materials Database"}, "values": {"sites": {"Ti": {"Vzz_1e21_V_per_m2": 3.49, "asymmetry": 0.85, "Vzz_axis": "at 63° to its shortest bond (to Ni)", "isotope": "49Ti", "quadrupole_coupling_size_MHz": 20.9, "highest_NQR_line_MHz": 4.12}, "Ni": {"Vzz_1e21_V_per_m2": 3.05, "asymmetry": 0.4, "isotope": "61Ni", "quadrupole_coupling_size_MHz": 11.9, "highest_NQR_line_MHz": 6.13}}}, "ground_state": {"method": "r²SCAN", "program": "our DFT code", "energy_above_hull_meV_per_atom": 0, "magnetic_order": "none"}, "notes_on_the_results": {"notes": ["At Ni, a coarser mesh of k-points may change the gradient by up to a quarter, or by 0.04 × 10²¹ V/m² where it is small.", "Where the asymmetry is near 1, Vzz's sign and axis say little."]}, "run_times": {"this_property": ["Our DFT code, r²SCAN single point with electric field gradients, 2 runs (8 atoms): 19 s (1,782 k-points) and 31 s (3,696 k-points) on 16 vCPUs (Intel Xeon)."]}}